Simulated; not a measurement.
{"property": "capture of carriers at a defect's level", "host": "monoclinic HfO₂", "formula": "HfO2", "space_group": "P2_1/c", "defect": "Sn on a site of Hf next to a vacancy of Hf", "symbol": "Sn_Hf–v_Hf", "level": "(-2/-3)", "method": "Every value is calculated by DFT, and not measured, in our plane-wave PAW DFT code. Each is under its method's name: the screened hybrid HSE06; DD-r²SCAN, which is r²SCAN with a share of 1/ε∞ = 0.22 of unscreened exact exchange; the middle-range hybrid HISS; or plain r²SCAN, whose gap is too narrow. The cell has 144 sites, on r²SCAN's lattice, with one mean-value k-point and smooth cutoffs centred on 510 eV (HSE06 and HISS) and 540 eV (DD-r²SCAN and r²SCAN). Each charge's start came from a search of many sites, shapes and spins in r²SCAN and HSE06, on an earlier build. HSE06 relaxed those starts. To find two states that a downhill path joins, one charge's structure is then given the other charge and relaxed. Each method relaxed both states at those spins, and followed each along the line through the minima, with closed shells kept unpolarised. Lower electronic states were searched for at both minima's structures, and not at the other points. The points take a looser SCF tolerance than the default, which moved a test's energy by under 0.2 meV. Where the carrier leaves its orbital on the defect, the difference of the two curves is extended as a straight line. Levels have Kumagai and Oba's correction (Phys. Rev. B 89, 195205), and count from that method's own band edges. The ions beyond the cell are added, as a second vibration that a point charge displaces, to the relaxation energies, Huang–Rhys factors, light, barriers and cross-sections. Cross-sections follow Alkauskas, Yan and Van de Walle (Phys. Rev. B 90, 075202), on each method's anharmonic curves. All take HSE06's electron–phonon coupling with the bands within 26 meV of the edge, uncorrected for the cell's charge, and a point charge's Sommerfeld factor at HSE06's harmonic mean mass. That analysis is by our own code. There is no spin–orbit coupling, dispersion term, vibrational entropy or narrowing of the gap by vibrations.", "lab_check": {"result": "This kind missed most of the marks that were set before it was compared with measurements. Only its levels passed. The figures are HSE06's, mostly for Si, Ge and GaN, and no gate oxide or silicon nitride was checked.", "levels": "Passed in HSE06 and DD-r²SCAN, and missed in the other two. 55 of 57 were found, and missed by 0.13 eV on average (10% of the gap), and by up to 0.67. DD-r²SCAN's missed by 0.13, HISS's by 0.18 and r²SCAN's by 0.28. Differences within a host missed by 0.14 eV, which is 90% of their mean size, though those over 0.2 eV had the right sign in 93% of pairs. The only three in oxides (Ga₂O₃ and ZnO) were all about 0.4 eV too shallow (34 to 71% of their depth). HSE06's gaps of GaN and AlN are 8% too narrow, and the other hybrids' 5 to 16% too wide. Oxides' gaps may be further off.", "relaxation_energies": "Missed. 20 were too large by 0.17 eV on average (53% of the measured mean), as an offset and not a factor, and the other hybrids' were larger still. In GaN about 0.07 eV of that comes from how the measured ones are defined. Changes within a host were good to 28%, and those over 0.1 eV had the right sign in 96% of pairs. Ten phonon energies were 37% too low, largely as they leave out the ions beyond the cell.", "light": "Missed. All 16 energies were too low, by 0.45 eV on average (17%; DD-r²SCAN's missed by 12% and HISS's by 11%) and by up to 1.3 in ZnO, though changes over 0.2 eV within a host all had the right sign. Ten widths in GaN were within 11% on average, but their order was unreliable.", "cross_sections": "Missed badly. 30 of 44 got a value. The 16 that release under three times their relaxation energy were off by a median factor of 10, and by up to 10⁵. The other 14 were off by a median factor of about 6,000, and by up to 10¹⁰ or more, nearly all too low, as were all 7 at attractive centres.", "barriers": "Missed. The cross-sections' own had a value for only 11, which missed by 0.02 eV on average, or as much as their size. Of the 16 classical barriers on the curves, 8 were under 0.1 eV, and the rest were 0.12 to 2.3 eV. So a high barrier or a small cross-section here doesn't show that the real capture is slow."}, "known_error": "A random sample, of 69 levels of 25 defects, was repeated in HSE06 in a cell about twice as large, at one k-point. In gaps over 2 eV the levels moved by 0.3% of the gap on average, the relaxation energies by 1.5% of their mean and the barriers by 5% of theirs. In narrower gaps those were 1.3%, 7% and 27%, the last mostly in a few cases. Cross-sections typically moved under twofold, but at worst by over 10⁵ (in Ge). By the later, fuller set of those repeats, about one in nine distances between the minima, and one in seven Huang–Rhys factors, moved by 10% or more. Searching 26 crossings in all coordinates changed their barriers by about 20% of their mean, and lowered 5 by over 0.1 eV. In a small cell, VASP's HSE06 repeated 172 sums of the two relaxation energies to 0.3% of their mean in the wider gaps, and to 0.5% in the narrower. In one more it ended in another electronic state, and was 55% higher. A barrier that rests on an extended curve is rough. Searching 61 defects again, with three times the random moves, found a lower state at 7 of their 183 stable charges (4%).", "definitions": "Q is the mass-weighted distance along the straight line from the higher charge's minimum (x = 0) to the lower's (x = 1). A charge's relaxation energy is its energy at the other's structure above its own minimum. Its phonon energy is from the cell's curvature along Q about that minimum, and its Huang–Rhys factor counts the phonons in its relaxation. A barrier on the curves is the least classical energy at which the two states meet, with the carrier at its band's edge. Tunnelling or a crossing off the line can make a real activation energy far lower, and a repulsive centre's field adds to it. Marcus's is (released − λ)²/4λ, for the mean relaxation energy λ, where the two are within twofold. A capture is inverted if it releases more than the final charge's relaxation energy. Light's energies are vertical ones, between the level and that band's edge. They're given where they lie in the gap and both charges keep the carrier on the defect, and don't show that it glows. A width is at half height, for a Gaussian. It takes one vibration along the line for all those in the cell, and so is narrower than they would give wherever soft and stiff ones both take part. A cross-section is for direct capture by many phonons alone, into one final structure, and is the coefficient over √(3kT/m), with the density-of-states mass. It leaves out capture through excited or hydrogen-like states, other vibrations, Auger capture and light, so a real one can be far larger. The carrier is taken to be in its band, though many oxides trap holes by themselves. A host's atom between the sites, with an empty site beside it, has sometimes just swung aside by about 1 Å, with its bonds whole. A small v is a vacancy.", "notes_with_values_in_HSE06_unless_they_name_another_method": ["In this host HSE06 traps a hole with no defect, about 0.11 eV from its band's edge. So a defect binds one only by as much as its level is deeper than that.", "Some of these results are doubtful; see the notes after them."], "band_gap_eV": {"HSE06": 5.72, "DD-r²SCAN": 6.58, "HISS": 6.58, "r²SCAN": 4.59}, "level_above_valence_band_eV": {"HSE06": 4.84, "DD-r²SCAN": 5.34, "HISS": 5.63, "r²SCAN": 3.98}, "distance_between_the_minima_u½Å": {"HSE06": 2.79, "DD-r²SCAN": 2.97, "HISS": 2.9, "r²SCAN": 2.9}, "longest_move_of_an_atom_Å": {"HSE06": 0.23, "DD-r²SCAN": 0.23, "HISS": 0.23, "r²SCAN": 0.22}, "part_of_each_relaxation_energy_from_ions_beyond_the_cell_eV": 0.28, "states": [{"charge": -2, "net_spin_μB": 0, "structure_in_HSE06": "One O lies between the sites, with 1 O at 1.43 Å and 2 Hf at 2.21 to 2.41 Å. One Sn lies on a 7-fold site of Hf, with 6 O at 2.00 to 2.23 Å. A 7-fold site of Hf is empty, 2.15 Å from the O and 3.50 Å from the Sn. A 3-fold site of O is empty, 1.36 Å from the O and 2.26 Å from the Sn. The two empty sites are 2.04 Å apart. Those two atoms are 3.41 Å apart.", "relaxation_energy_eV": {"HSE06": 1.49, "DD-r²SCAN": 1.58, "HISS": 1.67, "r²SCAN": 1.37}, "phonon_energy_meV": {"HSE06": 37, "DD-r²SCAN": 36, "HISS": 38, "r²SCAN": 34}, "Huang_Rhys_factor": {"HSE06": 36.0, "DD-r²SCAN": 39.0, "HISS": 40.0, "r²SCAN": 35.0}}, {"charge": -3, "net_spin_μB": 1, "structure_in_HSE06": "One O lies between the sites, with 1 O at 1.43 Å and 2 Hf at 2.26 to 2.35 Å. One Sn lies on a 7-fold site of Hf, with 6 O at 2.10 to 2.36 Å. A 7-fold site of Hf is empty, 2.17 Å from the O and 3.37 Å from the Sn. A 3-fold site of O is empty, 1.43 Å from the O and 2.12 Å from the Sn. The two empty sites are 2.04 Å apart. Those two atoms are 3.33 Å apart.", "relaxation_is_a_rough_one_from_an_extended_curve_in": "r²SCAN", "relaxation_energy_eV": {"HSE06": 1.28, "DD-r²SCAN": 1.39, "HISS": 1.44, "r²SCAN": 1.17}, "phonon_energy_meV": {"HSE06": 35, "DD-r²SCAN": 35, "HISS": 37, "r²SCAN": 32}, "Huang_Rhys_factor": {"HSE06": 32.0, "DD-r²SCAN": 35.0, "HISS": 35.0, "r²SCAN": 31.0}}], "electron_capture": {"reaction": "Sn_Hf–v_Hf(-2) + e⁻ → Sn_Hf–v_Hf(-3)", "centre": "repulsive", "energy_released_eV": {"HSE06": 0.88, "DD-r²SCAN": 1.24, "HISS": 0.94, "r²SCAN": 0.6}, "barrier_rests_on_an_extended_curve_in": "r²SCAN", "barrier_on_the_curves_eV": {"HSE06": 0.04, "DD-r²SCAN": 0.01, "HISS": 0.06, "r²SCAN": 0.08}, "Marcus's_barrier_eV": {"HSE06": 0.05, "DD-r²SCAN": 0.01, "HISS": 0.06, "r²SCAN": 0.09}, "absorbed_light_that_frees_the_carrier_eV": {"HSE06": 2.36, "DD-r²SCAN": 2.82, "HISS": 2.61, "r²SCAN": 1.97}, "direct_multiphonon_cross_section_at_300_K_cm²": {"HSE06": 1.2e-18, "DD-r²SCAN": 5.2e-18, "HISS": 6.7e-19, "r²SCAN": 2.9e-19}, "its_range_among_the_hybrids_in_decades": 0.9, "in_HSE06": {"coupling_eV_per_u½Å": 0.041, "coupling_taken_at": "Sn_Hf–v_Hf(-3)", "Sommerfeld_factor_at_300_K": 0.00016, "coefficient_at_300_K_cm³_per_s": 1.1e-11, "cross_section_cm²": {"150 K": 6.5e-20, "450 K": 4.6e-18}, "its_activation_energy_near_300_K_eV": 0.1}}, "hole_capture": {"reaction": "Sn_Hf–v_Hf(-3) + h⁺ → Sn_Hf–v_Hf(-2)", "centre": "attractive", "energy_released_eV": {"HSE06": 4.84, "DD-r²SCAN": 5.34, "HISS": 5.63, "r²SCAN": 3.98}, "barrier_on_the_curves_eV": {"HSE06": "over 2.5", "DD-r²SCAN": "over 2.5", "HISS": "over 2.5"}, "Marcus's_barrier_eV": {"HSE06": 2.16, "DD-r²SCAN": 2.5, "HISS": "over 2.5", "r²SCAN": 1.46}, "emitted_light_eV": {"HSE06": 3.35, "DD-r²SCAN": 3.76, "HISS": 3.97, "r²SCAN": 2.62}, "its_width_at_0_K_eV": {"HSE06": 0.6, "DD-r²SCAN": 0.61, "HISS": 0.63, "r²SCAN": 0.56}, "doubts_on_the_cross_section": "In HSE06 the capture releases over three times its relaxation energy, where one vibration gives far too little, and other routes usually take over. An attractive centre often captures much faster through its hydrogen-like states.", "direct_multiphonon_cross_section_at_300_K_cm²": {"HSE06": "under 1e-24", "DD-r²SCAN": "under 1e-24", "HISS": "under 1e-24", "r²SCAN": "under 1e-24"}, "in_HSE06": {"coupling_eV_per_u½Å": 0.019, "coupling_taken_at": "Sn_Hf–v_Hf(-2)", "Sommerfeld_factor_at_300_K": 45.0}}, "agreement_between_methods": {"the_level_lies": {"in the gap's upper half": "HSE06, DD-r²SCAN, HISS and r²SCAN"}, "the_lower_barrier_on_the_curves_is": {"the electron's": "HSE06, DD-r²SCAN, HISS and r²SCAN"}, "the_electron's_capture_is": {"not inverted": "HSE06, DD-r²SCAN, HISS and r²SCAN"}, "the_hole's_capture_is": {"inverted": "HSE06, DD-r²SCAN, HISS and r²SCAN"}, "range_of_λ_among_the_hybrids_as_percent_of_its_mean": 11}, "atoms_in_HSE06": {"orbital_that_takes_the_carrier": "By Löwdin's projections at x = 0.5 and one k-point, which can make like atoms differ, it has 43% on Sn1 (mostly s), 9% on O4 (mostly p), 8% on O3 (mostly p) and 6% on O6 (mostly p), and 3% on the half of the atoms that is furthest from the defect.", "bonds_and_near_distances_that_change_most_Å_from_-2_to_-3": ["O3–O1 3.241 → 3.413", "O3–Sn1 2.001 → 2.160", "Hf4–O4 2.182 → 2.031", "O4–Sn1 2.009 → 2.141", "O9–Sn1 2.233 → 2.362", "O2–O3 4.055 → 4.178", "O3–O8 4.315 → 4.436", "O5–Sn1 2.035 → 2.144", "O7–Sn1 2.223 → 2.322"], "shortest_distances_between_a_vacancy's_neighbours_Å": ["O–O 1.43 → 1.43 (2.79 in the perfect crystal)", "O–O 2.62 → 2.64 (2.57 in the perfect crystal)", "O–O 2.79 → 2.81 (2.53 in the perfect crystal)", "O–O 2.81 → 2.81 (2.57 in the perfect crystal)", "O–O 2.86 → 2.85 (3.25 in the perfect crystal)", "O–O 2.88 → 2.88 (2.65 in the perfect crystal)"], "columns": "atom | place at x = 0, in Å from the defect's middle | move to x = 1, in Å | moments at x = 0 and 1, in μB | Bader charges likewise", "nearest_atoms": ["O1 | 0.38 0.42 1.31 | -0.02 0.01 0.06 | 0.00 0.02 | -0.70 -0.70", "Sn1 | -0.28 0.82 -2.00 | 0.05 -0.06 0.12 | 0.00 0.39 | 2.57 2.04", "O2 | 0.33 -0.50 2.41 | -0.01 -0.02 0.04 | 0.00 0.01 | -0.74 -0.75", "O3 | -1.74 -0.18 -1.06 | -0.22 -0.05 0.03 | 0.00 0.12 | -1.33 -1.33", "O4 | 1.43 1.72 -1.46 | 0.16 0.10 -0.07 | 0.00 0.12 | -1.35 -1.35", "O5 | -0.88 2.24 -3.33 | 0.00 -0.01 0.03 | 0.00 0.03 | -1.38 -1.39", "O6 | 0.93 -0.72 -2.58 | 0.07 -0.05 -0.08 | 0.00 0.08 | -1.35 -1.35", "Hf1 | 2.24 1.21 0.42 | -0.01 0.02 -0.03 | 0.00 0.03 | 2.76 2.74", "O7 | -1.34 -0.27 -3.63 | -0.01 -0.04 0.01 | 0.00 0.01 | -1.40 -1.40", "O8 | 1.27 -2.50 0.99 | 0.01 0.00 -0.01 | 0.00 0.00 | -1.27 -1.28", "O9 | -1.25 2.36 -0.71 | -0.11 0.07 0.05 | 0.00 0.04 | -1.40 -1.40", "O10 | -1.37 -2.96 -0.85 | 0.01 -0.01 -0.01 | 0.00 0.00 | -1.34 -1.34", "Hf2 | -1.06 0.82 3.20 | 0.00 0.01 0.00 | 0.00 0.00 | 2.76 2.76", "O11 | -2.38 -0.12 1.83 | -0.01 0.01 0.01 | 0.00 0.00 | -1.36 -1.36", "Hf3 | -2.78 1.15 0.29 | -0.04 -0.01 -0.01 | 0.00 0.02 | 2.78 2.77", "Hf4 | 2.65 3.32 -2.29 | 0.03 0.02 -0.01 | 0.00 0.02 | 2.77 2.75"]}, "curves_in_HSE06": {"columns": "x | Q in u½Å | the cell's energy in eV above its own minimum, of Sn_Hf–v_Hf(-2) | of Sn_Hf–v_Hf(-3). Brackets mark a point that the curve leaves out, as one charge's electrons are changing their state there or before it, and a dash one that wasn't obtained.", "points": ["-1.37 | -3.83 | 2.602 | –", "-1.01 | -2.83 | 1.404 | –", "-0.67 | -1.87 | 0.606 | –", "-0.33 | -0.93 | 0.146 | (1.463)", "0.00 | 0.00 | 0.000 | 1.000", "0.25 | 0.70 | 0.080 | 0.600", "0.50 | 1.40 | 0.313 | 0.276", "0.75 | 2.10 | 0.691 | 0.071", "1.00 | 2.79 | 1.203 | 0.000", "1.35 | 3.78 | 2.130 | 0.143", "1.72 | 4.81 | 3.318 | 0.598", "2.11 | 5.89 | 4.753 | 1.392", "2.53 | 7.06 | 6.473 | 2.585"]}, "host_crystal": {"primitive_cell_Å": ["5.1136 0.0000 -0.0068", "0.0000 5.1816 0.0000", "-0.8647 0.0000 5.2237"], "supercell_matrix": [[-1, 2, -1], [1, 2, 1], [2, -1, -1]], "nearest_image_Å": 12.4, "means_over_directions_in_r²SCAN": {"optical_permittivity": 4.55, "static_permittivity": 17.6, "mean_longitudinal_optical_phonon_meV": 83}, "masses_of_one_band_and_valley_in_HSE06": {"electron": {"density_of_states": 1.6, "harmonic_mean": 1.3}, "hole": {"density_of_states": 3.1, "harmonic_mean": 2.7}}}, "notes_on_the_results": {"notes_with_values_in_HSE06_unless_they_name_another_method": ["This Sn_Hf–v_Hf(-3) lies 2.48 eV above the lowest that was found at that charge, and so is metastable. The level between the two charges' lowest states is at 2.36 eV from the valence band's edge.", "Sn_Hf–v_Hf(-3) is never the lowest charge (a negative U), by at least 0.18 eV: -2 and -4 are equal at 2.18 eV from the valence band's edge."]}, "run_times": ["HSE06 relaxation and search for lower electronic states in our DFT code, 4 runs (143 atoms): 31 to 39 s each on one H100.", "HSE06 in our DFT code: both charges' relaxations, the points of both curves, and the searches for lower electronic states (143 atoms): 204 s on one H100.", "HSE06 relaxation of the perfect supercell, and band edges in the primitive cell, in our DFT code (144 atoms): 19 s on one H200.", "HSE06 electron–phonon couplings with the band edges in our DFT code (143 atoms): 158 s on one H100.", "DD-r²SCAN in our DFT code: both charges' relaxations, the points of both curves, and the searches for lower electronic states (143 atoms): 274 s on one H100.", "DD-r²SCAN relaxation of the perfect supercell, and band edges in the primitive cell, in our DFT code (144 atoms): 17 s on one H200.", "HISS in our DFT code: both charges' relaxations, the points of both curves, and the searches for lower electronic states (143 atoms): 291 s on one H100.", "HISS relaxation of the perfect supercell, and band edges in the primitive cell, in our DFT code (144 atoms): 49 s on one H200.", "r²SCAN in our DFT code: both charges' relaxations, the points of both curves, and the searches for lower electronic states (143 atoms): 1,111 s on 32 vCPUs (Intel Xeon 6975P-C).", "r²SCAN relaxation of the perfect supercell, and band edges in the primitive cell, in our DFT code (144 atoms): 20 s on 32 vCPUs (AMD EPYC)."]}